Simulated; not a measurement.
{"formula": "NaCd2CrF8", "space_group": "Cmmm", "property": "Bader charges", "method": {"name": "r²SCAN+U (U = 1 eV on Cr), with Bader's analysis of the density", "program": "our DFT code", "known_error": "In our tests on over 100 crystals, our DFT code's and VASP's mean charges of an element differed by 0.01 e in the median, and by about 0.3 e at most, in perchlorates, where our DFT code's match a calculation with all the electrons."}, "notes": ["A Bader charge is not an oxidation state: in a salt it's usually smaller, and in an alloy it also counts how the atoms share the space.", "Our own script averages the atoms' charges, and gives any maximum of the density on a bond between two like atoms of a non-metal or metalloid to those atoms.", "The remaining notes are on the crystal's structure and ground state.", "In our tests on five chlorides and bromides, the gap in r²SCAN with a U was up to 1.5 eV too narrow. We have tested no fluoride, whose gap may be several eV too narrow.", "r²SCAN+U can choose the wrong magnetic order, or give one to a crystal that really has none."], "caution": "The crystal's structure or ground state is in some doubt; see the notes after the results.", "values": {"mean_charges_e": {"Na": 0.91, "Cd": 1.53, "Cr": 2.08, "F": -0.76}, "mean_basin_volumes_Å3": {"Na": 8.4, "Cd": 14.6, "Cr": 7.6, "F": 15.2}}, "structure": {"cell": {"a": 6.967, "b": 7.003, "c": 6.829}, "sites": [["Na", "2a", 0, 0, 0], ["Cd", "4l", 0, 0.5, 0.2511], ["Cr", "2d", 0, 0, 0.5], ["F", "4g", 0.3067, 0, 0], ["F", "4h", 0.2793, 0, 0.5], ["F", "8n", 0, 0.1849, 0.2942]], "relaxed_in": "r²SCAN+U (U = 1 eV on Cr)", "starting_structure": "a calculated one from the Alexandria database"}, "ground_state": {"method": "r²SCAN+U", "program": "our DFT code", "energy_above_hull_meV_per_atom": 32, "magnetic_order": "ferromagnetic", "kind_of_order_is_decided_in_this_method": false}, "notes_on_the_results": {"notes": ["The remaining notes are on the crystal's structure and ground state.", "The magnetic order is undecided, since the lowest states are too close to rank with confidence.", "The gap depends on the order: in r²SCAN+U and on the same k-points, another state, with opposed spins and no net moment, has a gap that is 0.08 eV wider."]}, "run_times": {"this_property": ["Our DFT code, r²SCAN+U single point with Bader charges (12 atoms, 256 k-points, spin-polarised): 27 s on 4 vCPUs (AMD EPYC)."]}}